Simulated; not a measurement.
{"formula": "TlAuPaTe3", "space_group": "P2_1/m", "property": "magnetic ground state among collinear orders", "method": {"name": "r²SCAN+rVV10", "program": "dft", "known_error": "On compounds of Ce, Yb and the actinides in our tests, it told rightly whether a magnet has a net moment or is an antiferromagnet in 29 of 41, and gave moments to 30 of 43 that have no magnetic order. Its competing phases and elements may have used any of our builds. Put on one zero, their energies agreed within 0.13 meV per atom in nine of ten, but about one magnetic run in fifty ended in another state."}, "notes": ["The moments are spins alone, and a site's is that within a sphere whose radius is about 0.4 of its atom's shortest bond.", "The values with spin–orbit coupling rest on a further run, with no atom moved and the spins started along c. All the others leave it out.", "Few compounds of Pa have been made, so a missing competing phase is likelier than usual.", "A partly filled 5f shell has several states in r²SCAN, and a calculation can end in one that is up to 0.1 eV per atom above the lowest, with another gap and another ranking of the magnetic orders.", "The moments on protactinium are the spins alone, without the orbital moment, which opposes the spin and is usually as large or larger. The real moments on protactinium, and their order, may be quite different, or they may vanish.", "With moments on an open 5f shell, the gap in r²SCAN+rVV10 was typically one to two thirds of HSE06's in our tests, both without spin–orbit coupling, which may narrow them.", "With spin–orbit coupling a gap in r²SCAN+rVV10 is usually too narrow, so it needn't be nearer the real one than the gap without."], "caution": "Some of these results are doubtful; see the notes after them.", "values": {"magnetic_order": "antiferromagnetic", "kind_of_order_is_decided_in_this_method": true, "net_moment_μB_per_formula_unit": 0.0, "site_moments_μB": {"Pa": [1.04, -1.04]}, "with_spin_orbit": {"sizes_of_spin_moments_μB": {"Pa": 0.79}}, "without_it_on_the_same_k_points": {"sizes_of_spin_moments_μB": {"Pa": 1.04}}, "list_of_orders": [{"order": "parallel spins", "energy_meV_per_magnetic_atom": 0}, {"order": "spins opposed in none of the Pa–Pa pairs at 4.30 Å, none at 4.61 Å, none at 7.66 Å and all at 7.99 Å", "energy_meV_per_magnetic_atom": 0.6}, {"order": "spins opposed in none of the Pa–Pa pairs at 4.30 Å, none at 4.61 Å, all at 7.66 Å and none at 7.99 Å", "energy_meV_per_magnetic_atom": 0.7}, {"order": "spins opposed in none of the Pa–Pa pairs at 4.30 Å, none at 4.61 Å, all at 7.66 Å and all at 7.99 Å", "energy_meV_per_magnetic_atom": 0.7}, {"order": "the ground state's order (spins opposed in all of the Pa–Pa pairs at 4.30 Å, half at 4.61 Å, half at 7.66 Å and half at 7.99 Å)", "energy_meV_per_magnetic_atom": 12.0}]}, "structure": {"cell": {"a": 9.334, "b": 4.4, "c": 10.059, "beta": 107.59}, "sites": [["Tl", "2e", 0.2019, 0.25, 0.2495], ["Au", "2e", 0.092, 0.25, 0.5946], ["Pa", "2e", 0.6876, 0.25, 0.1697], ["Te", "2e", 0.0978, 0.25, 0.8721], ["Te", "2e", 0.5538, 0.25, 0.8416], ["Te", "2e", 0.7595, 0.25, 0.4824]], "relaxed_in": "r²SCAN+rVV10", "starting_structure": "a calculated one from the Alexandria database"}, "ground_state": {"method": "r²SCAN+rVV10", "program": "dft", "energy_above_hull_meV_per_atom": 27}, "notes_on_the_results": {"notes": ["By their coarse meshes of k-points, the list's energies can be several meV off.", "Spins are opposed in all of the Pa–Pa pairs at 4.40 Å and in half at 4.64 Å. The spins form alternating (012) layers, 3.2 Å apart.", "No state is clearly lower than this one, of those found from 11 collinear starts. The list's distances and energies, per Pa, are from rougher runs with fewer k-points, on the structure relaxed from parallel spins. With the two compared states relaxed and with the full k-points, this state lies 9.2 meV per Pa below parallel spins. The list leaves out further states, from +9.3 up. In the list, the states at 0, +0.6 and +0.7 are metals.", "This order ends lower than in the list, after a relaxation that strains the crystal by up to 2.2% and shifts atoms by up to 0.07 Å."]}}